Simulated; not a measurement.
{"formula": "Ba2Y2O5", "space_group": "C2/m", "property": "point defect", "of": {"defect": "K on Ba's site"}, "method": {"name": "DD-RSH-CAM supercell at one k-point, with the atoms held where r²SCAN left them after a search in PBEsol, and corrected for its size", "program": "VASP 6.6.1, with our DFT code for the band gap and the permittivities, and pydefect 0.10.1 for the correction", "known_error": "Four deep acceptors' levels were 0.4 to 1.2 eV deeper than measured."}, "notes": ["Charges from +3 to −1 were calculated, in a supercell of 72 atoms whose images lie 11.1 Å apart. There, at one mean-value k-point, away from Γ, VASP relaxed 15 defect structures with PBEsol, and then, with r²SCAN, the best at each charge that the defect held. A relaxation stops, often at its first step in the second functional, once it is predicted to gain under 4 meV more in the first or 8 meV in the second, and that gain is counted. One that runs out of steps may have up to 50 meV left. The size correction (after Kumagai and Oba) uses a static permittivity of 13.9 to 19.9 by axis.", "This K has no valence electron left to give once the defect's charge is −1, so at +1 the further holes are on the host's atoms. Only the nearest neighbours are listed, so longer bonds may be left out.", "The remaining notes are on the crystal's structure and ground state.", "The gap in r²SCAN is typically 20 to 30% too narrow, by our tests."], "caution": "Some of these results are doubtful; see the notes after them.", "values": {"host_band_gap_eV": 5.71, "stable_charges": [1, 0, -1], "transition_levels": [{"charges": "+1/0", "above_valence_band_eV": 1.58, "below_conduction_band_eV": 4.14}, {"charges": "0/-1", "above_valence_band_eV": 1.86, "below_conduction_band_eV": 3.85}]}, "structure": {"cell": {"a": 12.346, "b": 4.299, "c": 7.082, "beta": 123.71}, "sites": [["Ba", "4i", 0.3702, 0, 0.0214], ["Y", "4i", 0.1125, 0, 0.4132], ["O", "2a", 0, 0, 0], ["O", "4i", 0.1133, 0, 0.7265], ["O", "4i", 0.3442, 0, 0.6188]], "relaxed_in": "r²SCAN", "starting_structure": "a calculated one from the Alexandria database"}, "ground_state": {"method": "r²SCAN", "program": "our DFT code", "energy_above_hull_meV_per_atom": 56, "magnetic_order": "none"}, "notes_on_the_results": {"notes": ["VASP then ran DD-RSH-CAM on three of the defect's structures and on the perfect cell, with the atoms held. Those are the states that were stable in r²SCAN or might become so, and the hybrid hasn't tested any other charge. The valence-band top is the perfect cell's highest level, moved by r²SCAN's step from its k-point to the true top, and the gap of 5.7 eV is DD-RSH-CAM's by our DFT code. DD-RSH-CAM's share of exact exchange falls from 100% at short range to 26% at long range, which is the inverse of the crystal's electronic permittivity, and is half way between at 0.4 Å.", "As the Fermi level rises through the gap, the defect's charge goes from +1 to 0, then −1. (+1/0) lies 1.58 eV above the valence-band top and 4.14 eV below the conduction-band bottom. (0/−1) lies 1.86 eV above the valence-band top and 3.85 eV below the conduction-band bottom.", "Counting from the valence-band top, the study from r²SCAN's energies, in HSE06's gap of 4.3 eV, has (+1/0) unsettled at 0.13 eV; (0/−1) at 0.90 eV. That puts (0/−1) 3.45 eV below HSE06's conduction-band bottom. That study's energy at a charge of 0 isn't plain r²SCAN's, whose self-interaction tends to spread a carrier. The trapped hole's energy is taken from its orbital, as calculated in the same structure without that carrier.", "At a charge of −1, it has 7 O at 2.74 to 3.00 Å and 1 Ba at 3.28 Å, where Ba had 7 O at 2.66 to 2.99 Å and 1 Ba at 3.38 Å. At a charge of 0, with one unpaired electron and 80% of the atoms' spin on one O, it has 7 O at 2.75 to 3.00 Å and 1 Ba at 3.30 Å, where Ba had 7 O at 2.66 to 2.99 Å and 1 Ba at 3.38 Å. At a charge of +1, it has 7 O at 2.77 to 3.08 Å and 1 Ba at 3.37 Å, where Ba had 7 O at 2.66 to 2.99 Å and 1 Ba at 3.38 Å, and one O atom has moved 0.9 Å off its site, and two O have formed a bond of 1.54 Å.", "At a charge of +1, DD-RSH-CAM leaves a force of 1.4 eV/Å, net of any in the perfect cell, on an atom, so that state might gain up to some tenths of an eV by relaxing. With self-interaction taken out, the study in r²SCAN traps a hole 0.90 eV from the valence-band top, at a charge of 0. Methods can differ by half an eV or more on such a carrier, even on one structure.", "In the study in r²SCAN, the last hole at a charge of +1 is bound hardly more deeply, if at all, than one that traps itself in the perfect crystal, which gains 0.54 eV with its self-interaction avoided. So it may belong or pass to the host, and that charge may not be stable. In our tests on nine oxides of Zn, Cd or main-group metals, DD-RSH-CAM's gap was always wider than the measured one, by 0.7 eV on average. So this gap may be too wide, and levels may lie nearer one edge or both than is given.", "The remaining notes are on the crystal's structure and ground state.", "Another structure of this formula, one built by analogy in space group Pbam, lies 5 meV per atom below the crystal."]}, "run_times": {"this_property": ["Our DFT code, r²SCAN DFPT permittivity and Born charges with their ground state (9 atoms, 72 k-points, further k-points of its own for the field's response): 11 s on 16 vCPUs (AMD EPYC).", "Our DFT code, RPA@r²SCAN dielectric matrix at one q-point with its ground state (9 atoms, 4 k-points, 652 empty bands, 150 eV screening cutoff): 9 s on 16 vCPUs (AMD EPYC).", "Our DFT code, DD-RSH-CAM single point (9 atoms, 36 k-points): 30 s on 16 vCPUs (AMD EPYC).", "Our DFT code, DD-RSH-CAM's screened stand-in single point with band energies (9 atoms, 36 k-points, bands at 3 k-points): 23 s on 16 vCPUs (AMD EPYC).", "Our DFT code, r²SCAN single point (9 atoms, 72 k-points): 7 s on 4 vCPUs (Intel Xeon Platinum 8488C).", "Our DFT code, HSE06 single point with band energies (9 atoms, 36 k-points, bands at 3 k-points): 29 s on 16 vCPUs (AMD EPYC).", "Our DFT code, r²SCAN single point with band energies (9 atoms, 135 k-points, bands at 4 k-points): 6 s on 4 vCPUs (AMD EPYC 9R45).", "Our DFT code, r²SCAN DFPT Γ-point phonons, permittivity and Born charges with their ground state (9 atoms, 72 k-points, further k-points of its own for the field's response): 19 s on 16 vCPUs (AMD EPYC).", "pydefect, finite-size charge corrections, 25 runs: 2 to 3 s each on 4 vCPUs, summing to 60 s.", "Its runs, timed or not, include those on the perfect crystal, and the semilocal search for the defect's structures."]}}